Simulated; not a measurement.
{"formula": "Sr5PtAg2", "space_group": "C2/c", "property": "electric field gradients and quadrupole couplings", "method": {"name": "r²SCAN", "program": "dft", "known_error": "These runs use's own PAW data, which differ from the ground state's."}, "notes": ["The gradients are for atoms at rest. Vzz is the tensor's principal value of largest size. A coupling is the size of eQVzz/h, for the isotope's tabulated quadrupole moment Q (Stone, IAEA, INDC(NDS)-0833, 2021). A site's number counts its element's sites in the structure's order.", "Spin–orbit coupling is left out, which can move the gradients at and beside Pt. In our tests it moved some heavy elements' by next to nothing, and Bi's in Bi₂Se₃ by over half.", "We haven't compared a gradient at Pt with measurement, so the known error doesn't cover it."], "caution": "Some of these results are doubtful; see the notes after them.", "values": {"sites": {"Sr1": {"Vzz_1e21_V_per_m2": 2.86, "asymmetry": 1.0, "isotope": "87Sr", "quadrupole_coupling_size_MHz": 21.1, "highest_NQR_line_MHz": 3.22}, "Sr2": {"Vzz_1e21_V_per_m2": 2.27, "asymmetry": 0.99, "isotope": "87Sr", "quadrupole_coupling_size_MHz": 16.8, "highest_NQR_line_MHz": 2.56}, "Sr3": {"Vzz_1e21_V_per_m2": -5.73, "asymmetry": 0.26, "isotope": "87Sr", "quadrupole_coupling_size_MHz": 42.3, "highest_NQR_line_MHz": 7.0}, "Pt": {"Vzz_1e21_V_per_m2": 4.77, "asymmetry": 0.87, "Vzz_axis": "at 37° to its shortest bond (to Sr)"}, "Ag": {"Vzz_1e21_V_per_m2": -3.63, "asymmetry": 0.63}}}, "structure": {"cell": {"a": 18.424, "b": 7.575, "c": 8.415, "beta": 97.77}, "sites": [["Sr", "4e", 0, 0.0746, 0.25], ["Sr", "8f", 0.0961, 0.3885, 0.9235], ["Sr", "8f", 0.217, 0.0764, 0.3056], ["Pt", "4c", 0.25, 0.25, 0], ["Ag", "8f", 0.1002, 0.2085, 0.5713]], "relaxed_in": "r²SCAN", "starting_structure": "a calculated one from the Alexandria database"}, "ground_state": {"method": "r²SCAN", "program": "dft", "energy_above_hull_meV_per_atom": 40, "magnetic_order": "none"}, "notes_on_the_results": {"notes": ["By Löwdin's projections in the DFT code, Pt's d orbitals hold 9.22 electrons, and dxy + dx²−y² − (dxz + dyz)/2 − dz² is +0.01, with z along the axis of Vzz. These counts move charge from anions to cations, so they compare only between sites with like neighbours, and to about 0.03 electron. A positive imbalance makes Vzz more positive, but uneven p orbitals, which aren't counted, often outweigh it.", "The gradient at Pt is what is left of large parts that cancel.", "At Sr1, Sr2, Sr3 and Ag, a coarser mesh of k-points may change the gradient by up to a quarter, or by 0.04 × 10²¹ V/m² where it is small.", "Where the asymmetry is near 1, Vzz's sign and axis say little."]}, "run_times": {"this_property": ["r²SCAN single point with electric field gradients (16 atoms, 360 k-points): 3.0 min on 16 vCPUs (Intel Xeon).", "r²SCAN single point with electric field gradients on a coarser k-mesh as a check (16 atoms, 162 k-points): 1.9 min on 4 vCPUs (Intel Xeon).", "r²SCAN single point (16 atoms, 162 k-points): 20 s on 16 vCPUs (AMD EPYC).", "Together these used 61 vCPU-minutes."]}}